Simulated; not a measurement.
{"formula": "NiAl2Cl8", "space_group": "C2/c", "property": "band gap and magnetic moments under pressure", "method": {"name": "r²SCAN+U+rVV10 (U = 2.4 eV on Ni), from cells of slightly less and more volume with the shape and atoms relaxed, at 0 K", "program": "dft", "known_error": "In our tests of r²SCAN on nine mostly stiff crystals without moments, the gap's dE/d ln V was on average 1.0 eV from the measured one and its dE/dP 7 meV per GPa, though a soft crystal's error per GPa can be many times that, and those tests say nothing of a magnet's slopes."}, "notes": ["Its molecules, chains or layers are only weakly bound to one another, so the modulus, and any slope per GPa, is rough.", "The remaining notes are on the crystal's structure and ground state.", "In our tests on five chlorides and bromides, the gap in r²SCAN with a U was up to 1.5 eV too narrow.", "r²SCAN+U+rVV10 can choose the wrong magnetic order, or give one to a crystal that really has none."], "caution": "Some of these results are doubtful; see the notes after them.", "structure": {"cell": {"a": 16.759, "b": 7.471, "c": 11.476, "beta": 131.48}, "sites": [["Ni", "4e", 0, -0.0048, 0.25], ["Al", "8f", 0.0874, 0.251, 0.5342], ["Cl", "8f", 0.0721, 0.2248, 0.1924], ["Cl", "8f", 0.0861, 0.2424, 0.7218], ["Cl", "8f", 0.1561, 0.0112, 0.5229], ["Cl", "8f", 0.1628, 0.4877, 0.5546]], "relaxed_in": "r²SCAN+U+rVV10 (U = 2.4 eV on Ni)", "starting_structure": "a calculated one from the Materials Project"}, "values": {"gap_slope_with_pressure_meV_per_GPa": -35.6, "gap_slope_with_log_volume_eV": 0.41, "least_direct_gap_slope_with_log_volume_eV": 0.14, "log_moment_slope_with_log_volume": 0.0, "hydrostatic_bulk_modulus_GPa": 11.4}, "ground_state": {"method": "r²SCAN+U+rVV10", "program": "dft", "energy_above_hull_meV_per_atom": 33, "band_gap_eV": 3.25, "magnetic_order": "antiferromagnetic", "kind_of_order_is_decided_in_this_method": false}, "notes_on_the_results": {"notes": ["With 2% less and more volume (steps of 0.02 in ln V), and the shape and atoms relaxed, in the same magnetic order, the pressure changes by +0.25 and −0.20 GPa, which is a bulk modulus of 11.4 GPa. Each 1% of volume changes a by 0.17%, b by 0.58% and c by 0.09%, and the angles too.", "The r²SCAN+U+rVV10 gap changes by −8 meV when squeezed and by +8 meV when stretched, so dE/d ln V is 0.41 eV and dE/dP is −35.6 meV per GPa.", "The least direct gap changes by −3 meV when squeezed and by +2 meV when stretched, so its dE/d ln V is 0.14 eV and its dE/dP is −12.5 meV per GPa.", "The integral of the spin density's size, which is 0.19 μB per atom, changes by 0.00% when squeezed and by 0.00% when stretched, so d ln m/d ln V is 0.00.", "A slope of under 1 eV in the volume is within the method's error, so even its sign is unsure.", "The remaining notes are on the crystal's structure and ground state.", "Learned potentials relaxed some other structures of this formula and put them higher, and DFT didn't calculate them, so one may still be lower.", "The magnetic order is undecided, since the lowest states are too close to rank with confidence."]}, "run_times": {"this_property": ["r²SCAN+U+rVV10 relaxation in a fixed cell, 9 runs (22 atoms, 75 k-points, spin-polarised): from 44 s (1 step) to 1.9 min (5 steps) on 16 vCPUs (AMD EPYC), summing to 12 min.", "r²SCAN+U+rVV10 single point with band energies, 3 runs (22 atoms, 75 k-points, spin-polarised): from 49 s (bands at 49 k-points) to 53 s (bands at 27 k-points) on 16 vCPUs (AMD EPYC), summing to 2.6 min.", "Together these used 3.9 vCPU-hours."]}}